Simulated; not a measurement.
{"formula": "CaCrO(AsO4)", "space_group": "C2/c", "property": "lattice thermal conductivity", "of": {"temperature_K": 300}, "method": {"name": "the phonons' Boltzmann equation with three-phonon, four-phonon and isotope scattering but none by spins, and wave-like tunnelling between branches, on forces from r²SCAN+U", "program": "The DFT code, phono3py 4.13 and FourPhonon 1.3, with our own scripts for the force constants", "known_error": "In our test of r²SCAN near 300 K on 44 crystals that are bonded in three dimensions, it lay typically 13% above single crystals' measured values and 50% above polycrystals', and one in ten was off by a factor of 2. None of those was a metal or a magnet, or held hydrogen."}, "notes": ["The crystal is taken as perfectly ordered, and any mixing of its elements on one kind of site, as in a solid solution, would usually lower the conductivity, and greatly if their masses differ widely.", "The conductivity is a mean over directions, for the perfect lattice as it is at 0 K, whether or not that survives to this temperature.", "The force constants were fitted to the forces in 46 randomly displaced supercells, with Born charges found by perturbation theory with PBEsol+U, on the crystal as relaxed in that, with a U of 2.8 eV on Cr.", "The forces are those of the antiferromagnetic state that was calculated, at 0 K. Heat that the spins carry is left out, and so is their scattering of phonons. That scattering would lower the lattice's part, above all where the spins are disordered. In our test at 300 K, MnF₂, MnO and MnTe, and NiO and Fe₂O₃ with a U, came out at 0.7 to 1.4 times their measured conductivities, but Cr₂O₃ at 3.4 times.", "The strongest bonds set the cubic forces' share, which says little of a loosely held atom.", "The carriers' medians are weighted by the heat that each mode carries, and that of the free path needn't be the product of the other two. These medians follow whichever modes still carry the heat, so more scattering can raise them.", "Branches are counted from the lowest at each wavevector.", "The phonons' mesh has 490 wavevectors, and a listed mode's share of the heat is that of all its equivalent wavevectors together. The modes nearest Γ also stand for the longer waves that the mesh misses, so their shares, and those of the lowest frequencies, depend on the mesh.", "Tunnelling between branches is in the conductivity, and is left out of the shares of the heat and of the medians.", "An element's sites are numbered in the order in which the structure lists them.", "The heat capacity and the diffusivity too are the vibrations' alone.", "Wavevectors q are in the reciprocal axes of the conventional cell.", "The remaining notes are on the crystal's structure and ground state.", "In our tests on oxides, the gap in r²SCAN with a U missed measured ones by 0.5 eV on average, and was about as often too wide as too narrow.", "r²SCAN+U can choose the wrong magnetic order, or give one to a crystal that really has none."], "values": {"conductivity_W_per_m_K": 4.6, "conductivity_by_axis_W_per_m_K": {"a": 4.5, "b": 4.2, "c": 4.7}, "principal_conductivities_W_per_m_K": [4.2, 4.2, 5.6], "isotopically_pure_conductivity_W_per_m_K": 4.6, "conductivity_in_100_nm_grains_W_per_m_K": 3.6, "conductivity_by_axis_within_one_100_nm_grain_W_per_m_K": {"a": 3.6, "b": 3.2, "c": 3.8}, "frequency_below_which_heat_is_carried_in_100_nm_grains_cm-1": {"50%": 93, "90%": 350}, "percent_of_heat_by_the_lowest_three_branches_in_100_nm_grains": 56, "lattice_thermal_diffusivity_mm2_per_s": 1.8, "isochoric_heat_capacity_MJ_per_m3_K": 2.55, "heat_carriers": {"median_free_path_nm": 16, "median_speed_km_per_s": 3.6, "median_lifetime_ps": 3.8, "percent_of_heat_capacity_that_carries_half_the_heat": 1.1}, "frequency_below_which_heat_is_carried_cm-1": {"50%": 74, "90%": 296}, "percent_of_heat_by_frequency_cm-1": {"0 to 50": 24, "50 to 100": 39, "100 to 150": 13, "150 to 200": 8, "200 to 250": 3, "250 to 300": 3, "300 to 350": 2, "350 to 400": 1, "400 to 450": 1, "450 to 500": 1, "over 500": 5}, "percent_of_heat_by_branch": {"1": 20, "2": 29, "3": 16, "4": 4, "5": 4, "6": 2, "7 to 48": 24}, "modes_that_carry_the_most_heat": [{"branch": 2, "at": "q = (0, 0, 1/7)", "equivalent_wavevectors": 2, "frequency_cm-1": 30, "speed_km_per_s": 5.0, "lifetime_ps": 51, "percent_of_heat": 4.8}, {"branch": 3, "at": "q = (0, 1/5, 0)", "equivalent_wavevectors": 2, "frequency_cm-1": 59, "speed_km_per_s": 7.7, "lifetime_ps": 15, "percent_of_heat": 3.7}, {"branch": 2, "at": "q = (0, 1/5, 0)", "equivalent_wavevectors": 2, "frequency_cm-1": 30, "speed_km_per_s": 3.9, "lifetime_ps": 46, "percent_of_heat": 3.0}, {"branch": 3, "at": "q = (0, 0, 1/7)", "equivalent_wavevectors": 2, "frequency_cm-1": 51, "speed_km_per_s": 6.7, "lifetime_ps": 15, "percent_of_heat": 2.5}, {"branch": 2, "at": "q = (0, 1/5, 1/7)", "equivalent_wavevectors": 4, "frequency_cm-1": 43, "speed_km_per_s": 4.3, "lifetime_ps": 15, "percent_of_heat": 1.9}, {"branch": 3, "at": "q = (1/7, 0, −1/7)", "equivalent_wavevectors": 2, "frequency_cm-1": 50, "speed_km_per_s": 6.2, "lifetime_ps": 10, "percent_of_heat": 1.6}, {"branch": 2, "at": "q = (1/7, 0, 0)", "equivalent_wavevectors": 2, "frequency_cm-1": 29, "speed_km_per_s": 4.0, "lifetime_ps": 23, "percent_of_heat": 1.5}, {"branch": 1, "at": "q = (1/7, 0, 0)", "equivalent_wavevectors": 2, "frequency_cm-1": 24, "speed_km_per_s": 3.1, "lifetime_ps": 35, "percent_of_heat": 1.4}], "heat_capacity_weighted_anharmonic_linewidth_percent_of_frequency": 2.4, "cubic_forces_at_classical_thermal_displacements_percent_of_harmonic": 15, "four_phonon_percent_of_heat_carrying_phonons_scattering": 10, "tunnelling_percent_of_conductivity": 10}, "structure": {"cell": {"a": 6.677, "b": 8.818, "c": 7.062, "beta": 113.59}, "sites": [["Ca", "4e", 0, 0.3224, 0.25], ["Cr", "4a", 0, 0, 0], ["As", "4e", 0, 0.681, 0.25], ["O", "4e", 0, 0.075, 0.25], ["O", "8f", 0.1094, 0.2115, 0.6162], ["O", "8f", 0.181, 0.4362, 0.9255]], "relaxed_in": "r²SCAN+U (U = 1 eV on Cr)", "starting_structure": "a calculated one from the Alexandria database"}, "ground_state": {"method": "r²SCAN+U", "program": "dft", "energy_above_hull_meV_per_atom": 45, "magnetic_order": "antiferromagnetic"}, "notes_on_the_results": {"notes": ["The direction of the lowest principal value lies 30° from a.", "The conductivity would be 11% higher without four-phonon scattering, and 3% lower in the relaxation-time approximation.", "Our own correction for the longest sound waves, which phono3py's mesh samples poorly, gives 13% of the conductivity.", "The grains' walls are taken to scatter every phonon. The conductivity in grains includes 0.47 W/(m K) of tunnelling, which was calculated again with the walls' scattering added to the modes' widths. The values by axis within one grain include tunnelling.", "Tunnelling isn't calculated again for the mean values without four-phonon scattering and with one isotope of each element, but is held at 0.46 W/(m K).", "By the fitted force constants, the lowest optical mode at Γ is 74 cm⁻¹, with 50% of its kinetic energy on Ca and 44% on O (31% on O3 and 11% on O2); and the lowest mode of the waves that double the cell, at q = (1/2, 1/2, 0), is 71 cm⁻¹, moving the atoms mostly along c, with 49% of its kinetic energy on Ca, 22% on O (11% on O2), 15% on As and 14% on Cr. A mode can be low because its atoms are heavy, so these shares needn't show which atom is held most loosely.", "A separate calculation of its harmonic spectrum, by frozen waves, found no imaginary mode at its own wavevectors."]}, "run_times": {"this_property": ["Drawing of randomly displaced supercells: 3 s on 4 vCPUs (Intel Xeon).", "r²SCAN+U single point, 50 runs (spin-polarised): from 18 s (96 atoms, 4 k-points) to 2.0 min (160 atoms, 6 k-points) on 16 vCPUs (AMD EPYC), summing to 45 min.", "PBEsol+U single point (32 atoms, 24 k-points, spin-polarised): 17 s on 4 vCPUs (AMD EPYC).", "PBEsol+U single point (32 atoms, 120 k-points, spin-polarised): 16 s on 16 vCPUs (AMD EPYC).", "PBEsol+U relaxation (32 atoms, 24 k-points, spin-polarised, 6 steps): 17 s on 16 vCPUs (AMD EPYC).", "PBEsol+U single point with band energies, 3 runs (32 atoms, 120 k-points, spin-polarised): from 22 s (bands at 15 k-points) to 43 s (bands at 77 k-points) on 16 vCPUs (AMD EPYC), summing to 96 s.", "PBEsol+U DFPT permittivity and Born charges with their ground state (32 atoms, 40 k-points, further k-points of its own for the field's response, spin-polarised): 1.7 min on 16 vCPUs (AMD EPYC).", "phono3py and FourPhonon, phonon Boltzmann transport with three-phonon scattering and randomly sampled four-phonon processes, after a fit of force constants to given forces (16 atoms, 490 three-phonon q-points): 9.5 min on 16 vCPUs (AMD EPYC).", "Together these used 16 vCPU-hours."]}}